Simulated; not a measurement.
{"formula": "YbIn3", "space_group": "Pm-3m", "property": "relaxed structure and ground state", "method": {"name": "BLYP", "program": "dft", "in_general": "The crystal is relaxed with density functional theory in a plane-wave PAW code, using BLYP, a GGA functional, with spin. DFT starts from a learned potential's guess (PET-MAD or PET-OMat) where that lies near the starting structure, and from the starting structure too where the guess goes far. A few collinear magnetic orders are tried wherever a moment survives, and the relaxation keeps the starting symmetry unless such an order lowers it. All this is at 0 K, for perfectly ordered crystals, without zero-point energy, spin–orbit coupling, a Hubbard U or long-range dispersion forces."}, "notes": ["Yb's 4f electrons are in the valence. Functionals often place such levels poorly, and we haven't tested BLYP on them."], "values": {"volume_Å3_per_atom": 27.95, "density_g_per_cm3": 7.69, "formation_energy_eV_per_atom": -0.284, "band_gap_eV": 0.0, "magnetic_order": "none"}, "structure": {"cell": {"a": 4.817}, "sites": [["Yb", "1a", 0, 0, 0], ["In", "3c", 0, 0.5, 0.5]], "relaxed_in": "BLYP", "starting_structure": "a measured one from the Crystallography Open Database", "before_relaxation": {"space_group": "Pm-3m", "cell": {"a": 4.611}, "sites": [["Yb", "1a", 0, 0, 0], ["In", "3c", 0, 0.5, 0.5]]}}, "measured": ["Measured at an unlisted temperature: a = 4.611 Å (Buschow et al., Journal of Chemical Physics 50, 137, 1969; COD 1537967). The relaxed volume is 14.0% larger."], "notes_on_the_results": {"notes": ["Relaxed YbIn₃: space group Pm-3m, 4 atoms in the primitive cell, 27.95 Å³ per atom, 7.69 g/cm³", "Neighbours: Yb has 12 In at 3.41 Å [cuboctahedron]. In has 4 Yb at 3.41 Å and 8 In at 3.41 Å [cuboctahedron].", "Formation energy: −0.284 eV per atom, from fcc Yb (space group Fm-3m) and tetragonal In (space group I4/mmm).", "Magnetism: no moments. No lower state came from starting with parallel or opposed spins.", "Band gap (BLYP): none, so it is a metal. The density of states at the Fermi level, averaged over about 0.1 eV, is 0.64 per eV per atom."]}, "run_times": {"this_calculation": ["BLYP single point, 9 runs: from 1 s (4 atoms, 250 k-points, light settings) to 27 s (8 atoms, 250 k-points, spin-polarised, light settings) on 4 vCPUs, summing to 71 s.", "BLYP relaxation, 2 runs (4 atoms): 6 s (500 k-points, 4 steps) and 12 s (2,048 k-points, 3 steps) on 4 vCPUs (AMD EPYC).", "BLYP single point with band energies (4 atoms, 500 k-points, bands at 85 k-points): 6 s on 4 vCPUs (Intel Xeon).", "Together these used 6.3 vCPU-minutes."]}}